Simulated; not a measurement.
{"formula": "Sc6Pd5Ge", "space_group": "Immm", "property": "orbital make-up of the electronic states", "method": {"name": "r²SCAN, with Löwdin's projections of the states", "program": "our DFT code", "known_error": "In our tests on 61 crystals, our DFT code and VASP agreed within 0.05 eV on a centre and 1 point on a share nine times in ten, but another choice of orbitals often changes a share by 10 to 60% of itself, and typically moves a centre by 0.1 eV, or by 0.3 for an early metal's d and 0.7 for a metal's p."}, "notes": ["Our DFT code projects the states on free atoms' orbitals, made orthogonal by Löwdin's method, and our own script averages over energy, so counts and shares are approximate.", "A shell's centre is the mean energy of the middle 80% of its filled states, over all its element's atoms, and its marks are the means around their 10% and 90% points. Its count includes its share of the bonds, so a formally empty shell has one too.", "Energies are from the Fermi level, and states are counted down to −12 eV, or −17 for Sc 3d, Ge 4s and Ge 4p. A shell may have gaps between its marks, so its centre is a mean and needn't be a level. Weight in a distant band can pull a mark far out, and the centre too.", "Densities of states are of both spins, and are converged to about 5%, except beside narrow peaks and in dips. Those at the Fermi level are averaged over about 0.1 eV, so beside a steep edge they take in its tail.", "The rest of the states lies in shells that aren't named, such as most elements' outer s, or in no orbital, as between the atoms. Most metals' empty p shells aren't projected on, so their neighbours' counts and shares take in part of that weight.", "The d shell of Sc is wide enough to take in part of the neighbours' states, so its weight in the filled states and at the Fermi level can be too high."], "values": {"filled_shells": {"Sc 3d": {"electrons_per_atom": 1.7, "centre_eV": -2.4, "lower_mark_eV": -4.5, "upper_mark_eV": -0.3}, "Pd 4d": {"electrons_per_atom": 9.3, "centre_eV": -3.63, "lower_mark_eV": -4.5, "upper_mark_eV": -2.5}, "Ge 4s": {"electrons_per_atom": 1.5, "centre_eV": -8.84, "lower_mark_eV": -9.4, "upper_mark_eV": -3.7}, "Ge 4p": {"electrons_per_atom": 3.4, "centre_eV": -2.85, "lower_mark_eV": -4.9, "upper_mark_eV": -0.7}}, "states_at_the_fermi_level_per_eV_per_atom": 0.6, "mean_states_per_eV_per_atom_in_ranges_from_the_fermi_level": {"−1.5 to 0 eV": 0.51, "−0.3 to 0 eV": 0.62, "0 to 0.3 eV": 0.56, "0 to 1.5 eV": 1.1}, "shares_at_the_fermi_level_percent": {"Sc 3d": 55, "Pd 4d": 14, "Ge 4p": 5, "the rest": 25}, "states_at_the_fermi_level_per_eV_per_atom_of_its_element": {"Sc 3d": 0.65, "Pd 4d": 0.2, "Ge 4s": 0.023, "Ge 4p": 0.38}}, "structure": {"cell": {"a": 4.664, "b": 6.614, "c": 14.029}, "sites": [["Sc", "4g", 0, 0.2475, 0], ["Sc", "8l", 0, 0.2508, 0.3326], ["Pd", "2b", 0, 0.5, 0.5], ["Pd", "4i", 0, 0, 0.1659], ["Pd", "4j", 0.5, 0, 0.3315], ["Ge", "2c", 0.5, 0.5, 0]], "relaxed_in": "r²SCAN", "starting_structure": "a calculated one from the Alexandria database"}, "ground_state": {"method": "r²SCAN", "program": "our DFT code", "energy_above_hull_meV_per_atom": 28, "magnetic_order": "none"}, "notes_on_the_results": {"notes": ["Within 1.5 eV of the Fermi level the density of states, per eV and atom and averaged over about 0.1 eV, is highest (1.63) at +1.40 eV. Within 1.5 eV of the Fermi level it is lowest (0.42) at −0.60 eV."]}, "run_times": {"this_property": ["Our DFT code, r²SCAN single point with density of states (12 atoms, 8×8×8 k-mesh, 15×15×15 k-mesh for the density of states): 63 s on 16 vCPUs (AMD EPYC)."]}}